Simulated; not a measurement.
{"formula": "Ge2VI6", "space_group": "C2/m", "property": "one free layer's structure and bands, and the energy to peel it off the crystal", "method": {"name": "r²SCAN+U+rVV10 (U = 1 eV on V), with HSE06 for the gap that is marked so", "program": "dft", "known_error": "Layers with moments or a Hubbard U are all but untested against measurement, and in our tests of r²SCAN+rVV10 on others its exfoliation energies lay within the wide scatter of measurements for three crystals and 35% under the one measurement for a fourth, the gaps of 11 monolayers were on average a fifth narrower than tunnelling spectra give on a substrate (which itself narrows them), and the ionisation energies of three dichalcogenides were within 0.15 eV of the usual values on a substrate, so that with the narrow gaps their affinities came out 0.4 to 0.6 eV too large, while wide-gap BN's ionisation energy was 1.5 eV too small. Those tests were all without HSE06."}, "notes": ["Here k is in the reciprocal vectors of the layer's cell.", "The layer's gap and levels depend on the Hubbard U, and on the program: in our tests on three such layers, two programs' gaps differed by 0.03 to 0.5 eV.", "The layer's other figures leave out spin–orbit coupling.", "The free layer keeps the order of spins that it has within the crystal, and no other was tried.", "The shortest contact between the crystal's layers is I–I.", "The layer was relaxed with about 14 Å of vacuum between its images, keeping its symmetry, and wasn't tested for distortions or unstable vibrations. Its cell is converged to about 0.3% by its stress, with any steps made between relaxations in fixed cells.", "The space group and the ground state are the bulk crystal's, as are the sizes of the errors in the later notes, though their warnings about the method hold for the layer too.", "The remaining notes are on the crystal's structure and ground state.", "In our tests on five chlorides and bromides, the gap in r²SCAN with a U was up to 1.5 eV too narrow.", "r²SCAN+U+rVV10 can choose the wrong magnetic order, or give one to a crystal that really has none."], "caution": "Some of these results are doubtful; see the notes after them.", "values": {"exfoliation_energy_meV_per_Å2": 13.2, "exfoliation_energy_meV_per_atom": 66, "layer_band_gap_eV": 2.32, "layer_gap_is_direct": null, "layer_least_direct_gap_within_one_spin_eV": 2.38, "layer_least_direct_gap_at": "Γ", "layer_band_gap_hse06_eV": 2.8, "layer_band_gap_with_spin_orbit_eV": 2.26, "layer_ionisation_energy_eV": 5.6, "layer_electron_affinity_eV": 3.28, "layer_magnetic_order": "ferromagnetic", "layer_net_moment_μB_per_formula_unit": 3.0, "layer_thickness_between_outermost_nuclei_Å": 3.58, "layer_strain_when_freed_percent": 0.0, "layer_spacing_in_the_crystal_Å": 6.89, "shortest_contact_between_layers_Å": 4.16}, "structure": {"free_layer": {"layer_group_in_its_standard_setting": "c2/m11", "cell": {"a": 4.175, "b": 11.075, "gamma": 100.86}, "columns": ["element", "x", "y", "height_Å", "moment_within_its_sphere_μB"], "atoms": [["Ge", 0.667, 0.3341, -0.013, 0.01], ["Ge", 0.333, 0.6659, 0.013, 0.01], ["V", 0.0, 0.0, 0.0, 2.7], ["I", 0.2221, 0.4441, -1.791, 0.0], ["I", 0.8932, 0.7864, -1.687, -0.01], ["I", 0.5521, 0.1042, -1.631, -0.02], ["I", 0.4479, 0.8958, 1.631, -0.02], ["I", 0.1068, 0.2136, 1.687, -0.01], ["I", 0.7779, 0.5559, 1.791, 0.0]], "relaxed_in": "r²SCAN+U+rVV10 (U = 1 eV on V)"}, "bulk_crystal": {"cell": {"a": 18.279, "b": 4.175, "c": 8.442, "beta": 103.68}, "sites": [["Ge", "4i", 0.333, 0, 0.6659], ["V", "2a", 0, 0, 0], ["I", "4i", 0.1618, 0, 0.0778], ["I", "4i", 0.1638, 0, 0.5859], ["I", "4i", 0.5006, 0, 0.7649]], "relaxed_in": "r²SCAN+U+rVV10 (U = 1 eV on V)", "starting_structure": "a calculated one from the Alexandria database"}}, "ground_state": {"method": "r²SCAN+U+rVV10", "program": "dft", "energy_above_hull_meV_per_atom": 5, "magnetic_order": "ferromagnetic", "kind_of_order_is_decided_in_this_method": false}, "notes_on_the_results": {"notes": ["The layer's gap comes out indirect, with its valence top at a point near k = (0.14, −0.07) and its conduction bottom at Γ, but by under 0.1 eV, too little for the method to settle.", "In HSE06, by the DFT code, at the same positions and without spin–orbit coupling, the layer's gap is 2.80 eV. The crystal's gap in HSE06 is 2.56 eV.", "In the DFT code's r²SCAN+U+rVV10, the layer's gap is 2.26 eV with spin–orbit coupling and 2.32 eV without. The run with the coupling was started with the spins along the layer's normal.", "The remaining notes are on the crystal's structure and ground state.", "The magnetic order is undecided, since the lowest states are too close to rank with confidence.", "The gap depends on the order: in r²SCAN+U+rVV10 and on the same k-points, another state, with opposed spins and no net moment, has a gap that is 0.18 eV wider."]}, "run_times": {"this_property": ["r²SCAN+U+rVV10 single point, 6 runs (9 atoms, spin-polarised): from 20 s to 48 s (both of those: 48 k-points) on 4 vCPUs (Intel Xeon), summing to 3.7 min.", "r²SCAN+U+rVV10 single point, 3 runs (9 atoms, 48 k-points, spin-polarised): 8 to 19 s each on 16 vCPUs (Intel Xeon), summing to 37 s.", "r²SCAN+U+rVV10 relaxation in a fixed cell, 3 runs (9 atoms, 12 k-points, spin-polarised, cell with vacuum, 4 steps): 12 to 28 s each on 16 vCPUs, summing to 54 s.", "r²SCAN+U+rVV10 single point with band energies, 7 runs (9 atoms, spin-polarised, cell with vacuum): from 18 s (10 k-points, bands at 14 k-points) to 39 s (12 k-points, bands at 43 k-points) on 16 vCPUs (Intel Xeon), summing to 3.3 min.", "HSE06 single point with band energies (9 atoms, 10 k-points, bands at 4 k-points, spin-polarised, cell with vacuum): 70 s on 32 vCPUs (Intel Xeon).", "HSE06 single point with band energies (9 atoms, 30 k-points, bands at 5 k-points, spin-polarised): 54 s on 16 vCPUs (Intel Xeon).", "PBEsol+U single point, 2 runs (9 atoms, spin-polarised): 9 s (10 k-points) and 14 s (5 k-points, cell with vacuum) on 4 vCPUs (Intel Xeon).", "HSE06 single point (9 atoms, 10 k-points, spin-polarised, cell with vacuum): 30 s on 32 vCPUs (Intel Xeon).", "HSE06 single point (9 atoms, 30 k-points, spin-polarised): 29 s on 16 vCPUs (Intel Xeon).", "r²SCAN+U+rVV10+SOC single point with band energies (9 atoms, 10 k-points, bands at 14 k-points, cell with vacuum): 50 s on 16 vCPUs (Intel Xeon).", "Together these used 3.0 vCPU-hours."]}}